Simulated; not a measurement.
{"formula": "BaY2S4", "space_group": "Cmcm", "property": "orbital make-up of the electronic states", "method": {"name": "r²SCAN+rVV10, with Löwdin's projections of the states", "program": "our DFT code", "known_error": "In our tests on 61 crystals, our DFT code and VASP agreed within 0.05 eV on a centre and 1 point on a share nine times in ten, but another choice of orbitals often changes a share by 10 to 60% of itself, and typically moves a centre by 0.1 eV, or by 0.3 for an early metal's d and 0.7 for a metal's p."}, "notes": ["Our DFT code projects the states on free atoms' orbitals, made orthogonal by Löwdin's method, and our own script averages over energy, so counts and shares are approximate.", "A shell's centre is the mean energy of the middle 80% of its filled states, over all its element's atoms, and its marks are the means around their 10% and 90% points. Its count includes its share of the bonds, so a formally empty shell has one too.", "Energies are from the valence-band top, and states are counted down to −17 eV. A shell may have gaps between its marks, so its centre is a mean and needn't be a level. Weight in a distant band can pull a mark far out, and the centre too.", "The shares of the highest filled and the lowest empty state are means over any states that are degenerate with them. Those within 0.3 eV can differ, since a flatter band nearby can outweigh that state.", "The rest of the states lies in shells that aren't named, such as most elements' outer s, or in no orbital, as between the atoms. Most metals' empty p shells aren't projected on, so their neighbours' counts and shares take in part of that weight.", "The empty d shell of Ba is projected on for the shares, and not for the counts.", "The d shells of Ba and Y are wide enough to take in part of the neighbours' states, so their weight in the filled states can be too high.", "These states are calculated without spin–orbit coupling, which would split Ba 5p.", "The remaining notes are on the crystal's structure and ground state.", "The gap in r²SCAN+rVV10 is typically 20 to 30% too narrow, by our tests."], "caution": "The crystal's structure or ground state is in some doubt; see the notes after the results.", "structure": {"cell": {"a": 4.026, "b": 13.143, "c": 13.567}, "sites": [["Ba", "4c", 0, 0.1108, 0.25], ["Y", "8f", 0, 0.3653, 0.0671], ["S", "4a", 0, 0, 0], ["S", "4c", 0, 0.4358, 0.25], ["S", "8f", 0, 0.2671, 0.6107]], "relaxed_in": "r²SCAN+rVV10", "starting_structure": "a calculated one from the Alexandria database"}, "values": {"filled_shells": {"Ba 5p": {"electrons_per_atom": 6.0, "centre_eV": -11.73, "lower_mark_eV": -12.5, "upper_mark_eV": -10.5}, "Y 4d": {"electrons_per_atom": 1.8, "centre_eV": null, "lower_mark_eV": null, "upper_mark_eV": -1.1}, "S 3p": {"electrons_per_atom": 4.9, "centre_eV": -1.71, "lower_mark_eV": -3.0, "upper_mark_eV": -0.5}}, "shares_within_0.3_eV_of_the_valence_band_top_percent": {"S 3p": 91, "Y 4d": 4, "Ba 5d": 3, "the rest": 2}, "shares_within_0.3_eV_of_the_conduction_band_bottom_percent": {"Y 4d": 71, "Ba 5d": 17, "S 3p": 6, "the rest": 6}, "shares_of_the_highest_filled_state_percent": {"S 3p": 92, "Y 4d": 4, "Ba 5d": 2, "the rest": 2}, "shares_of_the_lowest_empty_state_percent": {"Y 4d": 71, "Ba 5d": 20, "S 3p": 3, "the rest": 5}}, "ground_state": {"method": "r²SCAN+rVV10", "program": "our DFT code", "energy_above_hull_meV_per_atom": 29, "magnetic_order": "none"}, "notes_on_the_results": {"notes": ["Part of Y 4d lies far down, among the s bands, which pull its lower mark down to −11.4 eV, and can pull its centre too, which comes out at −3.12 eV, so neither is given as a value.", "The highest energy at which Ba 5p holds most of the states is −11.45 eV, with no empty range between that and the next filled states.", "The remaining notes are on the crystal's structure and ground state.", "The crystal lies 29 meV per atom above another structure of this formula, one from the Materials Project in space group Pnma."]}, "run_times": {"this_property": ["Our DFT code, r²SCAN+rVV10 single point with density of states, 2 runs (14 atoms, 147 k-points, 900-point k-mesh for the density of states): 36 to 37 s each on 16 vCPUs (AMD EPYC).", "Of these, the runs added for the analysis of the shells (methods run: r²SCAN+rVV10) used 9.9 vCPU-minutes.", "Of these, the runs added for the analysis of the band edges (methods run: r²SCAN+rVV10) used 9.6 vCPU-minutes.", "A calculation may also rest on runs that weren't added for it."]}}